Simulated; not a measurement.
{"formula": "CuGaTe2", "space_group": "I-42d", "property": "relaxed structure and ground state", "method": {"name": "vdW-DF3-opt2", "program": "VASP 6.6.1", "in_general": "The crystal is relaxed with density functional theory in VASP, a plane-wave PAW code, using vdW-DF3-opt2, a nonlocal van der Waals functional, with spin. DFT starts from a learned potential's guess (PET-MAD or PET-OMat) where that lies near the starting structure, and from the starting structure too where the guess goes far. A few collinear magnetic orders are tried wherever a moment survives, and the relaxation keeps the starting symmetry unless such an order lowers it. All this is at 0 K, for perfectly ordered crystals, without zero-point energy, spin–orbit coupling or a Hubbard U. VASP gives the energies, forces and stresses, and our own optimiser moves the atoms and the cell, with the stress corrected for the finite cutoff.", "caveats": ["Spin–orbit coupling, which is left out, may narrow or close this gap. In our tests on 257 tellurides, pooled over methods from PBE and r²SCAN to hybrids and G₀W₀, it took 0.2 eV off the gap in the median, and up to 0.6."]}, "values": {"volume_Å3_per_atom": 27.61, "density_g_per_cm3": 5.84, "formation_energy_eV_per_atom": -0.237, "band_gap_eV": 0.18, "least_direct_gap_eV": 0.18, "magnetic_order": "none"}, "structure": {"cell": {"a": 6.048, "c": 12.077}, "sites": [["Cu", "4a", 0, 0, 0], ["Ga", "4b", 0, 0, 0.5], ["Te", "8d", 0.2361, 0.25, 0.125]], "relaxed_in": "vdW-DF3-opt2", "starting_structure": "a calculated one from the Materials Project", "before_relaxation": {"space_group": "I-42d", "cell": {"a": 6.025, "c": 12.025}, "sites": [["Cu", "4a", 0, 0, 0], ["Ga", "4b", 0, 0, 0.5], ["Te", "8d", 0.2386, 0.25, 0.125]]}}, "measured": ["Measured at an unlisted temperature: a = 5.994 Å and c = 11.910 Å (Hahn et al., Zeitschrift für anorganische und allgemeine Chemie 271, 153, 1953; COD 1542204). The relaxed volume is 3.2% larger. Only the cell is compared, since that entry's coordinates are uncertain."], "notes_on_the_results": {"notes": ["Relaxed CuGaTe₂: space group I-42d, 8 atoms in the primitive cell, 27.61 Å³ per atom, 5.84 g/cm³", "Neighbours: Cu has 4 Te at 2.57 Å [CuTe₄ tetrahedron]. Ga has 4 Te at 2.67 Å [GaTe₄ tetrahedron]. Te has 2 Cu at 2.57 Å and 2 Ga at 2.67 Å.", "Formation energy: −0.237 eV per atom, from fcc Cu (space group Fm-3m), α-Ga (space group Cmce) and trigonal Te (space group P3_121).", "Magnetism: no moments survive from a start with parallel spins.", "Band gap (vdW-DF3-opt2): 0.18 eV, direct, at Γ. Spin–orbit coupling, which is left out, may narrow or close this gap. In our tests on 257 tellurides, pooled over methods from PBE and r²SCAN to hybrids and G₀W₀, it took 0.2 eV off the gap in the median, and up to 0.6."]}, "run_times": {"this_calculation": ["VASP, vdW-DF3-opt2 single point, 3 runs (8 atoms): from 22 s (5×5×5 k-mesh) to 57 s (128 k-points) on 16 vCPUs, summing to 1.7 min.", "The learned potential PET-OMat, finite-difference Hessian to precondition DFT's relaxation (8 atoms): 11 s on 4 vCPUs (Intel Xeon).", "VASP, vdW-DF3-opt2 relaxation (8 atoms, 75 k-points, 3 steps): 1.8 min on 16 vCPUs (AMD EPYC).", "VASP, vdW-DF3-opt2 single point with band energies (8 atoms, 5×5×5 k-mesh, bands at 86 k-points): 96 s on 16 vCPUs (AMD EPYC).", "Together these used 82 vCPU-minutes."]}}